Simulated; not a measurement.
{"formula": "La3Au3Sb4", "space_group": "I-43d", "property": "core-level shift in X-ray photoemission", "of": {"line": "La 3d", "reference": "fcc lanthanum, in space group 225"}, "method": {"name": "r²SCAN without spin–orbit coupling, with a core electron taken out of one atom in a supercell of 40 atoms, and the valence electrons relaxed (ΔSCF). Our own script subtracts the reference crystal's result", "program": "VASP 6.6.1, with our DFT code and pydefect 0.10.1 for a charged supercell's images", "known_error": "We have set no line of La against a measurement, and it may miss by more than other elements' did. In our tests on 31 lines of mostly covalent crystals with a gap and no oxygen or halogen, it missed the measured shifts by 0.3 eV on average, usually too high, and by about 0.9 in diamond, AlN and ZnS, while in ionic oxides most shifts were about 1 eV too high."}, "notes": ["The hole leaves the supercell charged. The screening part includes a correction of +0.09 eV for its periodic images, with the electrons' permittivity of 22.5 that our DFT code gives in r²SCAN.", "Counted from the valence band's top, as the known error's measurements of such crystals are too, a shift tells as much of that top as of the atom's charge. Counted from the Fermi level, as most spectra are, the line would lie higher by up to that top's real distance from the conduction band. The top is r²SCAN's, whose error differs between kinds of state, so a small shift between two crystals with unlike tops may be the functional's.", "A real line of La is often split, since a hole can change the filling of the f shell or couple to it, and this gives only one energy for it. The shell needn't screen the hole here as it does in the reference, which can itself shift the line by 1 eV or more. In our tests, a second code's shift was 0.7 eV lower than VASP's for La in LaN, and 1.2 for Ce in CeO₂.", "If the valence band's top is mainly of the p states of Sb, spin–orbit coupling would raise it, and the shift with it, by tenths of an eV.", "A positive shift is a higher binding energy than the reference's. The initial-state part is from the level's depth in the ground state, and the screening part is positive where the hole is screened less well than in the reference. Satellites, vibrations and surfaces are left out.", "The level's depth is from the crystal's own cell, and the screening part from two runs of the supercell with the same settings, with the hole and without. There the hole's atom is a species of its own, and the others may have softer PAW files.", "The reference was calculated at its structure as relaxed in r²SCAN.", "The remaining notes are on the crystal's structure and ground state.", "Without spin–orbit coupling, a narrow gap in r²SCAN+rVV10 of a compound of Sb, Te, Hg or Tl can be too wide as well as too narrow.", "With spin–orbit coupling a gap in r²SCAN+rVV10 is usually too narrow, so it needn't be nearer the real one than the gap without."], "caution": "The crystal's structure or ground state is in some doubt; see the notes after the results.", "structure": {"cell": {"a": 10.158}, "sites": [["La", "12a", 0.375, 0, 0.25], ["Au", "12b", 0.875, 0, 0.25], ["Sb", "16c", 0.0846, 0.0846, 0.0846]], "relaxed_in": "r²SCAN+rVV10", "starting_structure": "a calculated one from the Materials Project"}, "values": {"binding_energy_shift_eV": 0.31, "initial_state_part_eV": -0.32, "screening_part_eV": 0.63, "counted_from": "the valence band's top", "reference_counted_from": "the Fermi level"}, "ground_state": {"method": "r²SCAN+rVV10", "program": "our DFT code", "energy_above_hull_meV_per_atom": 0, "magnetic_order": "none"}, "notes_on_the_results": {"notes": ["Only the shift is given, since we have no measured line of the reference to set a scale.", "The remaining notes are on the crystal's structure and ground state.", "The ground state's band edges weren't searched for again with spin–orbit coupling, so its gap with that may be too wide."]}, "run_times": {"this_property": ["Our DFT code, r²SCAN DFPT permittivity and Born charges with their ground state (20 atoms, 4×4×4 k-mesh, further k-points of its own for the field's response): 94 s on 16 vCPUs (AMD EPYC).", "pydefect, image-charge correction: 2 s on 4 vCPUs (AMD EPYC).", "Its runs, timed or not, include those on its reference."]}}